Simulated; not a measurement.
{"fragment": "Ni(CH3NC(CH3)NCH2)", "formula": "NiC4H8N2", "face": "NiAl(100)", "about": "Part of a network of reactions for the thermal atomic layer deposition of NiAl on itself. The slab was cut from the crystal at rev-vdW-DF2's lattice (a = 2.881 Å), and is 8.6 Å thick, with its lowest 57% of atoms held and Al outermost. In rev-vdW-DF2 its surface energy is 26% above that of the lowest face that was tried, (110), at chemical potentials midway between those of the film's equilibria with its two neighbouring solids. In rev-vdW-DF2's tests of this slab with Cl, CO and an adatom, a finer k-mesh than the energies' moved an energy of adsorption by up to 0.02 eV (1.4%), a wider cell (where the site was the same) by 0.007 eV (0.4%), and more held layers by 0.03 eV (1.9%), where the percentages are of those energies' mean size.", "method": "Plane-wave PAW DFT. rev-vdW-DF2 made the structures and vibrations, from starts that learned potentials proposed, and r²SCAN+rVV10, optB88-vdW and RPBE are single points on those structures. optB88-vdW is close kin to rev-vdW-DF2, so their agreement shows little, and RPBE has no dispersion, so it binds large fragments too weakly. A star marks what is adsorbed. Each fragment is alone in its cell on a clean face, where a film that grows is crowded and rough. Energies are electronic, with no zero-point energy unless they say so. The slab is Al48Ni36, with its lowest 48 atoms held, in a cell of 1.00 nm² by 27.5 Å, with a dipole correction. Its k-mesh is 2×2 shifted for structures and 3×3 shifted for energies, which are extrapolated from a Gaussian smearing of 0.2 eV. Each energy had a search for lower electronic states. rev-vdW-DF2's also tested for a magnet, and the other methods have spin only where it found one. Free molecules and solids were relaxed in rev-vdW-DF2 too, in cells and meshes of their own, and each method has one cutoff for them and the slab. Atoms count as bonded within 1.22 times the sum of their covalent radii plus 0.1 Å, and hollows of different stacking aren't told apart. Wavenumbers are with the slab held still, so by the reduced mass the stretch of a bond to one of its atoms is too low, by up to about half where that atom is much the lighter.", "search": "The learned potential PET-MAD relaxed 112 starts, which were made by docking it at random sites. It then tried 96 changes to the lowest. Another learned potential relaxed 144 more starts. DFT relaxed 5 of the proposed structures.", "known_errors": ["Against 9 binding energies of H, O and small molecules on Ru, Rh and Ir, derived from measurements, the mean absolute error was 0.33 eV (29% of the mean size) in rev-vdW-DF2, 0.49 (43%) in r²SCAN+rVV10, 0.33 (29%) in optB88-vdW and 0.29 (25%) in RPBE. In rev-vdW-DF2, all of them were too strong. RPBE's error is mostly that of NH₃ and two alkanes, which it binds too weakly or not at all. In rev-vdW-DF2, 7 differences between them of over 0.2 eV (0.61 on average) were 25% off, and 100% had the right sign. So rev-vdW-DF2 missed our pass mark (0.2 eV and 25%, with differences under 50% off and 85% right in sign). Trends between faces are barely tested. No measured case had a halogen, a precursor or a large ligand, or was on Mo or a compound.", "In all 26 whole reactions that were checked against tabulated enthalpies (of metal halides, carbonyls and RuO₄), all four methods put the way from the gaseous precursor to the film too far uphill, by a mean 1.6 to 1.9 eV a molecule (47% to 57% of the mean size). Their spread doesn't show this error, and how it's shared among the steps is unknown.", "A random 75 early fragments were searched again, about three times as hard and from another seed. In rev-vdW-DF2 that found a state over 0.1 eV lower (3% of a mean formation energy) in 6 of them, by at most 0.8 eV. The larger ones among them had had about 50 to 65 starts on PET-MAD, where later ones have 112."], "formation_energy_eV": {"reaction": "Ni(solid) + 4 CH4(g) + 2 NH3(g) → Ni(CH3NC(CH3)NCH2)* + 7 H2(g)", "rev-vdW-DF2": 1.96, "r²SCAN+rVV10": 2.59, "optB88-vdW": 1.72, "RPBE": 3.87, "range": "2.15 eV, 85% of their mean size (0.87 eV without RPBE)", "signs": "agree"}, "in_rev-vdW-DF2": {"bonded": "Ni to 4 Al and 1 Ni; C to 1 Al; N to 1 Al (×2)", "bonds_to_the_slab_Å": {"Ni1–Al(s)": [2.35, 2.36, 2.37, 2.41], "Ni1–Ni(s)": [2.74], "C2–Al(s)": [2.06], "N5–Al(s)": [1.99], "N11–Al(s)": [1.97]}, "own_bonds_Å": {"C2–N5": 1.48, "N5–C6": 1.33, "C6–C7": 1.51, "Ni1–N11": 2.19, "C6–N11": 1.38, "N11–C12": 1.48}, "bader_charge_e": -3.07, "bader_charges_e": {"Ni1": -1.44, "C2": -0.3, "N5": -1.37, "C6": 0.96, "C7": 0.01, "N11": -1.32, "C12": 0.3}, "work_function_eV": {"clean": 4.22, "with_it": 3.49}, "d_band_centre_of_the_bonded_atoms_when_clean_eV": -1.98, "largest_move_of_a_slab_atom_Å": 0.17, "poses_and_their_eV_above_it_on_the_structures_mesh": [["Ni to 4 Al and 1 Ni; C to 1 Al; N to 1 Al (×2)", 0.0], ["Ni to 4 Al and 1 Ni; C to 1 Al; N to 1 Al", 0.06], ["Ni to 4 Al and 1 Ni; N to 1 Al (×2)", 0.09], ["Ni to 4 Al and 1 Ni; N to 1 Al; C to 1 Al; N to 2 Al", 0.21], ["Ni to 4 Al and 1 Ni; C to 1 Al; N to 2 Al", 0.24]], "structure_Å": "Ni1 0.00 0.00 1.25; C2 -3.24 3.01 1.98; H3 -4.22 3.44 2.26; H4 -2.49 3.29 2.74; N5 -3.33 1.55 1.80; C6 -2.53 0.78 2.52; C7 -2.11 1.18 3.91; H8 -1.12 1.66 3.90; H9 -2.04 0.30 4.56; H10 -2.83 1.89 4.35; N11 -2.03 -0.38 1.98; C12 -1.91 -1.54 2.89; H13 -2.85 -1.71 3.44; H14 -1.70 -2.44 2.29; H15 -1.08 -1.43 3.60; Ni(s) 0.05 -0.05 -1.49; Al(s) -0.27 1.97 0.00; Al(s) 2.03 0.37 0.10; Al(s) -1.96 -0.49 0.01; Al(s) 0.51 -2.03 0.06; Al(s) -2.72 3.61 0.09; Al(s) -4.24 1.16 0.08"}, "run_times": ["a search for a fragment's poses with the learned potential PET-MAD (99 atoms): 740 s on 16 vCPUs (AMD EPYC).", "relaxations with a learned potential, and not DFT (99 atoms): 17 s on one shared H100.", "rev-vdW-DF2 relaxation of a slab, 6 runs (84 to 99 atoms): 53 to 745 s each on 16 vCPUs (AMD EPYC, Intel Xeon).", "rev-vdW-DF2 single point on a slab, with a search for lower electronic states, 4 runs (84 to 99 atoms): 37 to 404 s each on 16 vCPUs (AMD EPYC, Intel Xeon).", "r²SCAN+rVV10 single point on a slab, with a search for lower electronic states, 2 runs (84 to 99 atoms): 130 to 175 s each on 16 vCPUs (AMD EPYC, Intel Xeon).", "optB88-vdW single point on a slab, with a search for lower electronic states, 2 runs (84 to 99 atoms): 73 to 105 s each on 16 vCPUs (Intel Xeon).", "RPBE single point on a slab, with a search for lower electronic states, 2 runs (84 to 99 atoms): 44 to 62 s each on 16 vCPUs (Intel Xeon).", "rev-vdW-DF2 force constants of an adsorbate by finite differences in the DFT code, 3 runs (99 atoms): 352 to 576 s each on 16 vCPUs (AMD EPYC)."]}